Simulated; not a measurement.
{"formula": "ScZr12In3", "space_group": "P4/mmm", "property": "relaxed structure and formation energy", "method": {"name": "r²SCAN", "program": "dft", "known_error": "On alloys and other crystals with few anions or none in our tests, it missed measured formation enthalpies by 0.05 eV per atom and volumes by 1.5% on average. Its competing phases and elements may have used any of our builds. Put on one zero, their energies agreed within 0.13 meV per atom in nine of ten, but about one magnetic run in fifty ended in another state."}, "notes": ["A learned potential took the relaxation's first steps, and DFT finished it. No distortion of lower symmetry was looked for, except any that an order of spins or orbitals brings, so the crystal may be unstable against one.", "The hull is built from a list of measured and predicted phases of these elements, in the same method. Most of those were relaxed by a learned potential and then loosely by DFT, which in a few left the potential's cell as it was.", "In our tests the cohesive energies of 22 transition metals missed by 0.4 eV per atom on average, and a compound carries its elements' errors in proportion.", "The states at the Fermi level are averaged over about 0.1 eV.", "A label such as Zr1 counts that element's sites, in the structure's order.", "The formation energy is relative to hcp Sc (ferromagnetic in r²SCAN, unlike the real metal; the moments lower that metal by about 40 meV per Sc atom), ω-Zr (lower in r²SCAN than its usual form) and tetragonal In.", "Our list of phases has no other structure of this formula, so none was compared."], "values": {"formation_energy_eV_per_atom": -0.204, "energy_above_hull_meV_per_atom": 29, "cohesive_energy_eV_per_atom": 5.17, "band_gap_eV": 0.0, "states_at_fermi_level_per_eV_per_atom": 0.98, "unenhanced_sommerfeld_coefficient_mJ_per_K2_per_mol_of_atoms": 2.32, "density_g_per_cm3": 6.81, "volume_Å3_per_atom": 22.63, "magnetic_order": "none", "dimensions_of_bonding": 3, "is_polar": false, "nearest_neighbours_Å": {"Zr–Zr": 3.14, "Zr–In": 3.16, "Sc–Zr": 3.17}, "neighbours": {"Sc": "12 Zr (4 at 3.17 and 8 at 3.21 Å) [cuboctahedron]", "Zr1": "4 Sc at 3.17 Å and 8 Zr at 3.21 Å [cuboctahedron]", "Zr2, Zr3 and Zr5": "8 Zr at 3.14 to 3.20 Å and 4 In at 3.16 to 3.17 Å [cuboctahedron]", "Zr4": "8 Zr (4 at 3.17, 2 at 3.20 and 2 at 3.21 Å), 2 In at 3.17 Å and 2 Sc at 3.21 Å [cuboctahedron]", "In1 and In2": "12 Zr at 3.16 to 3.17 Å [cuboctahedron]"}, "lowest_mixture_of_other_formulas": [{"formula": "Zr3In", "space_group": "Pm-3m", "share_of_atoms": 0.684, "formation_energy_eV_per_atom": -0.298, "structure_is_from": "the Materials Project"}, {"formula": "ScZr8", "space_group": "P6/mmm", "share_of_atoms": 0.266, "formation_energy_eV_per_atom": -0.02, "structure_is_by_analogy": true}, {"formula": "Sc2In", "space_group": "P6_3/mmc", "share_of_atoms": 0.049, "formation_energy_eV_per_atom": -0.477, "structure_is_from": "the Materials Project"}], "energy_above_that_mixture_meV_per_atom": 29}, "structure": {"cell": {"a": 4.483, "c": 18.012}, "sites": [["Sc", "1a", 0, 0, 0], ["Zr", "1c", 0.5, 0.5, 0], ["Zr", "1d", 0.5, 0.5, 0.5], ["Zr", "2h", 0.5, 0.5, 0.2546], ["Zr", "4i", 0, 0.5, 0.1275], ["Zr", "4i", 0, 0.5, 0.3766], ["In", "1b", 0, 0, 0.5], ["In", "2g", 0, 0, 0.2523]], "relaxed_in": "r²SCAN", "before_relaxation": {"source": "a calculated one from the Alexandria database", "space_group": "P4/mmm", "cell": {"a": 4.487, "c": 17.992}, "sites": [["Sc", "1a", 0, 0, 0], ["Zr", "1c", 0.5, 0.5, 0], ["Zr", "1d", 0.5, 0.5, 0.5], ["Zr", "2h", 0.5, 0.5, 0.2533], ["Zr", "4i", 0, 0.5, 0.1264], ["Zr", "4i", 0, 0.5, 0.3762], ["In", "1b", 0, 0, 0.5], ["In", "2g", 0, 0, 0.2516]]}}, "notes_on_the_results": {"notes": ["The relaxed crystal is itself among the listed phases, one from Alexandria.", "No lower state came from starting with parallel or opposed spins."]}, "run_times": {"relaxation_and_ground_state": ["The learned potential PET-MAD, first guess at the structure, which DFT may not use (16 atoms): 13 s on 4 vCPUs (AMD EPYC).", "r²SCAN single point, 12 runs (16 atoms): from 8 s (98 k-points, light settings) to 62 s (98 k-points, spin-polarised, light settings) on 4 vCPUs, summing to 7.2 min.", "r²SCAN single point, 2 runs (16 atoms): 16 s (676 k-points) and 28 s (98 k-points, spin-polarised, light settings) on 16 vCPUs (AMD EPYC).", "r²SCAN relaxation (16 atoms, 98 k-points, 5 steps): 63 s on 4 vCPUs (Intel Xeon Platinum 8259CL).", "r²SCAN single point with band energies (16 atoms, 144 k-points, bands at 77 k-points): 59 s on 4 vCPUs (Intel Xeon Platinum 8488C).", "Together these used 50 vCPU-minutes."]}}